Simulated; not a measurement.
{"formula": "C4H4AgF4N2NbO", "space_group": "Cmce", "property": "electric field gradients and quadrupole couplings", "method": {"name": "r²SCAN+rVV10", "program": "dft", "known_error": "In our tests on 74 crystals, 83 quadrupole couplings of various elements lay typically 10% from the measured ones, and within 25% four times in five, though small ones can be far off."}, "notes": ["The gradients are for atoms at rest. Vzz is the tensor's principal value of largest size. A coupling is the size of eQVzz/h, for the isotope's tabulated quadrupole moment Q (Stone, IAEA, INDC(NDS)-0833, 2021). A site's number counts its element's sites in the structure's order.", "Our tests had no ²H, and no ¹⁴N in a molecule. Where water or a CH₃, NH₃ or NH₄ group turns, a measured coupling is an average, and can be far smaller.", "The remaining notes are on the crystal's structure and ground state.", "r²SCAN+rVV10 puts Cu's and Ag's filled d levels too high, so such a compound's gap is typically 0.6 to 1.1 eV too narrow, and can close."], "caution": "Some of these results are doubtful; see the notes after them.", "structure": {"cell": {"a": 14.135, "b": 7.685, "c": 14.794}, "sites": [["Ag", "8f", 0, 0.2295, 0.0267], ["Nb", "8f", 0, 0.038, 0.7434], ["C", "16g", 0.1899, 0.2252, 0.4315], ["C", "16g", 0.2132, 0.2149, 0.0816], ["O", "8f", 0, 0.2326, 0.2191], ["N", "16g", 0.153, 0.2399, 0.013], ["H", "16g", 0.1414, 0.2043, 0.3761], ["H", "16g", 0.184, 0.1856, 0.1476], ["F", "8f", 0, 0.0449, 0.3801], ["F", "8f", 0, 0.0654, 0.8734], ["F", "16g", 0.135, 0.0086, 0.7444]], "relaxed_in": "r²SCAN+rVV10", "starting_structure": "a measured one from the Crystallography Open Database"}, "values": {"sites": {"Ag": {"Vzz_1e21_V_per_m2": -19.2, "asymmetry": 0.3}, "Nb": {"Vzz_1e21_V_per_m2": -3.98, "asymmetry": 1.0, "isotope": "93Nb", "quadrupole_coupling_size_MHz": 30.8, "highest_NQR_line_MHz": 4.7}, "C1": {"Vzz_1e21_V_per_m2": 3.27, "asymmetry": 0.87}, "C2": {"Vzz_1e21_V_per_m2": 3.24, "asymmetry": 0.86}, "O": {"Vzz_1e21_V_per_m2": 1.51, "asymmetry": 0.59, "isotope": "17O", "quadrupole_coupling_size_MHz": 0.936, "highest_NQR_line_MHz": 0.265}, "N": {"Vzz_1e21_V_per_m2": -7.6, "asymmetry": 0.49, "isotope": "14N", "quadrupole_coupling_size_MHz": 3.76, "highest_NQR_line_MHz": 3.28}, "H1": {"Vzz_1e21_V_per_m2": 2.81, "asymmetry": 0.07, "isotope": "2H", "quadrupole_coupling_size_MHz": 0.194, "highest_NQR_line_MHz": 0.149}, "H2": {"Vzz_1e21_V_per_m2": 2.7, "asymmetry": 0.08, "isotope": "2H", "quadrupole_coupling_size_MHz": 0.187, "highest_NQR_line_MHz": 0.144}, "F1": {"Vzz_1e21_V_per_m2": 4.44, "asymmetry": 0.11}, "F2": {"Vzz_1e21_V_per_m2": 4.9, "asymmetry": 0.24}, "F3": {"Vzz_1e21_V_per_m2": 3.69, "asymmetry": 0.55}}}, "ground_state": {"method": "r²SCAN+rVV10", "program": "dft", "energy_above_hull_meV_per_atom": 202, "magnetic_order": "none"}, "notes_on_the_results": {"notes": ["By Löwdin's projections, Nb's d orbitals hold 2.83 electrons, and dxy + dx²−y² − (dxz + dyz)/2 − dz² is −0.22, with z along the axis of Vzz. These counts move charge from anions to cations, so they compare only between sites with like neighbours, and to about 0.03 electron. A positive imbalance makes Vzz more positive, but uneven p orbitals, which aren't counted, often outweigh it.", "Where the asymmetry is near 1, Vzz's sign and axis say little."]}, "run_times": {"this_property": ["r²SCAN+rVV10 single point with electric field gradients (68 atoms, 48 k-points): 35 s on 16 vCPUs (AMD EPYC).", "r²SCAN+rVV10 single point (68 atoms, 48 k-points): 56 s on 16 vCPUs (AMD EPYC).", "Together these used 24 vCPU-minutes."]}}